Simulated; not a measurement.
{"formula": "Er3CoGaS7", "space_group": "P6_3", "property": "a calculation that gave no result", "of": {"calculation": "the analysis of the shells"}, "method": {"name": "the analysis of the shells, for the crystal as relaxed in r²SCAN", "program": "our DFT code"}, "notes": ["The remaining notes are on the crystal's structure and ground state.", "Er is calculated as trivalent, with its 4f electrons held in the core, so their moment and levels are left out. Its PAW file is pslibrary's, regenerated with an added f projector that was set by agreement with VASP.", "r²SCAN can choose the wrong magnetic order, or give one to a crystal that really has none."], "caution": "The crystal's structure or ground state is in some doubt; see the notes after the results.", "structure": {"cell": {"a": 9.509, "c": 6.121}, "sites": [["Er", "6c", 0.1554, 0.3774, 0], ["Co", "2a", 0, 0, 0.33], ["Ga", "2b", "1/3", "2/3", 0.4274], ["S", "2b", "1/3", "2/3", 0.7937], ["S", "6c", 0.0876, 0.5679, 0.2667], ["S", "6c", 0.1043, 0.2372, 0.5948]], "relaxed_in": "r²SCAN", "starting_structure": "a calculated one from the Materials Project"}, "ground_state": {"method": "r²SCAN", "program": "our DFT code", "energy_above_hull_meV_per_atom": 37, "magnetic_order_without_4f_moments": "antiferromagnetic", "kind_of_order_is_decided_in_this_method": false}, "notes_on_the_results": {"notes": ["Our DFT code has no result, since this run didn't finish.", "The remaining notes are on the crystal's structure and ground state.", "The magnetic order is undecided, since the states that were compared may fill their orbitals differently.", "In its magnetic order, a distortion shifts atoms by up to 0.03 Å, which is averaged out in the structure that is given.", "Without a U, the gap in r²SCAN of a compound with moments on an open d shell can be several times too narrow."]}, "run_times": {"this_calculation": ["Our DFT code, r²SCAN single point with density of states, with its SCF unconverged, 2 runs (96 atoms, 45 k-points, 162-point k-mesh for the density of states, spin-polarised): 4.6 to 9.4 h each on 16 vCPUs (AMD EPYC).", "Our DFT code, r²SCAN single point with density of states, out of memory (96 atoms, 45 k-points, 162-point k-mesh for the density of states, spin-polarised): 11 s on 32 vCPUs (AMD EPYC).", "Together these used 224 vCPU-hours."]}}